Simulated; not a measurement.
{"formula": "KNbO3", "space_group": "Pm-3m", "property": "relaxed structure and ground state", "method": {"name": "MS2", "program": "VASP 6.6.1", "in_general": "The crystal is relaxed with density functional theory in VASP, a plane-wave PAW code, using MS2, a meta-GGA functional, with spin. DFT starts from a learned potential's guess (PET-MAD or PET-OMat) where that lies near the starting structure, and from the starting structure too where the guess goes far. A few collinear magnetic orders are tried wherever a moment survives, and the relaxation keeps the starting symmetry unless such an order lowers it. All this is at 0 K, for perfectly ordered crystals, without zero-point energy, spin–orbit coupling, a Hubbard U or long-range dispersion forces. VASP gives the energies, forces and stresses, and our own optimiser moves the atoms and the cell, with the stress corrected for the finite cutoff. In our tests, runs on one structure settled in states up to 0.17 eV per atom apart, and volumes were up to 8% too small."}, "structure": {"cell": {"a": 3.995}, "sites": [["K", "1a", 0, 0, 0], ["Nb", "1b", 0.5, 0.5, 0.5], ["O", "3c", 0, 0.5, 0.5]], "relaxed_in": "MS2", "starting_structure": "a calculated one from the Materials Project", "before_relaxation": {"space_group": "Pm-3m", "cell": {"a": 4.09}, "sites": [["K", "1a", 0, 0, 0], ["Nb", "1b", 0.5, 0.5, 0.5], ["O", "3c", 0, 0.5, 0.5]]}}, "values": {"volume_Å3_per_atom": 12.75, "density_g_per_cm3": 4.69, "formation_energy_eV_per_atom": -2.593, "band_gap_eV": 1.76, "least_direct_gap_eV": 2.47, "magnetic_order": "none"}, "measured": ["Measured at an unlisted temperature, in space group Amm2: a = 3.971 Å, b = 5.697 Å and c = 5.720 Å (Katz and Megaw, Acta Crystallographica, 1967; COD 2310011). The relaxed volume is 1.4% smaller. The relaxed crystal is more symmetric than the measured one: its cell's shape differs by strains of up to 1.1%, and its atoms are displaced by up to 0.12 Å."], "notes_on_the_results": {"notes": ["Relaxed KNbO₃: space group Pm-3m, 5 atoms in the primitive cell, 12.75 Å³ per atom, 4.69 g/cm³", "Neighbours: K has 12 O at 2.82 Å [KO₁₂ cuboctahedron]. Nb has 6 O at 2.00 Å [NbO₆ octahedron]. O has 2 Nb at 2.00 Å (180° apart) and 4 K at 2.82 Å. The shortest K–Nb distance is 3.46 Å, K–K 4.00 Å and Nb–Nb 4.00 Å.", "Formation energy: −2.593 eV per atom, from bcc K (space group Im-3m), bcc Nb (space group Im-3m) and O₂ molecules.", "Magnetism: no moments survive from a start with parallel spins.", "Band gap (MS2): 1.76 eV, indirect, from R to Γ. The least direct gap is 2.47 eV, at Γ."]}, "run_times": {"this_calculation": ["The learned potential PET-MAD, first guess at the structure, which DFT may not use (5 atoms): 11 s on 4 vCPUs (AMD EPYC).", "VASP, MS2 single point, 2 runs (5 atoms): 24 s (5×5×5 k-mesh, spin-polarised, light settings) and 34 s (500 k-points) on 4 vCPUs (AMD EPYC).", "The learned potential PET-OMat, finite-difference Hessian to precondition DFT's relaxation (5 atoms): 11 s on 4 vCPUs (AMD EPYC).", "VASP, MS2 relaxation (5 atoms, 5×5×5 k-mesh, 3 steps): 56 s on 4 vCPUs (AMD EPYC).", "VASP, MS2 single point with band energies (5 atoms, 128 k-points, bands at 49 k-points): 63 s on 4 vCPUs (AMD EPYC).", "Together these used 13 vCPU-minutes."]}}